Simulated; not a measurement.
{"formula": "Ba2Cu2USe5", "space_group": "C2/m", "property": "magnetic ordering temperature, exchange couplings and magnons", "method": {"name": "r²SCAN linear response, with a classical Monte Carlo", "program": "The DFT code and UppASD 6.0.2", "known_error": "Our tests had too few crystals with such spins to give its error."}, "notes": ["These values belong to the calculated collinear order, which may well not be the real one, and another order would have others.", "The spins are turned slightly, with all the electrons free to relax, and the energy is mapped on E = −Σ J e·e over pairs of unit vectors, so a positive J favours parallel spins.", "The response is on a k-mesh of 400 points, with 112 empty bands and a smearing of 0.1 eV.", "The Curie–Weiss temperature is much rougher than an ordering temperature, and can have the wrong sign where couplings compete.", "With the same couplings, quantum spins S would have mean-field and Curie–Weiss temperatures (S + 1)/S times as large as these classical ones.", "The remaining notes are on the crystal's structure and ground state.", "A partly filled 5f shell has several states in r²SCAN, and a calculation can end in one that is up to 0.1 eV per atom above the lowest, with another gap and another ranking of the magnetic orders.", "The ground state's moments on uranium are the spins alone, without the orbital moments that spin–orbit coupling brings. The real moments on uranium, and their order, may be quite different, or they may vanish.", "r²SCAN puts the filled 5f levels of uranium too high and the empty ones too low, so the real gap may be much wider than r²SCAN's.", "r²SCAN+rVV10 can choose the wrong magnetic order, or give one to a crystal that really has none."], "caution": "Some of these results are doubtful; see the notes after them.", "structure": {"cell": {"a": 14.038, "b": 4.226, "c": 9.679, "beta": 115.99}, "sites": [["Ba", "4i", 0.1753, 0, 0.7003], ["Cu", "4i", 0.4478, 0, 0.708], ["U", "2a", 0, 0, 0], ["Se", "2d", 0, 0.5, 0.5], ["Se", "4i", 0.1474, 0, 0.3107], ["Se", "4i", 0.3833, 0, 0.0624]], "relaxed_in": "r²SCAN+rVV10", "starting_structure": "a calculated one from the Materials Project"}, "values": {"curie_temperature_K": null}, "ground_state": {"method": "r²SCAN+rVV10", "program": "dft", "energy_above_hull_meV_per_atom": 0, "magnetic_order": "ferromagnetic", "kind_of_order_is_decided_in_this_method": false}, "notes_on_the_results": {"notes": ["Because of the f moments of U, none of the figures below is given as a value.", "In this calculation it is an insulator. That is judged on a k-mesh, between whose points so narrow a gap may close. Its spins are U 2.00 μB, with what they induce around them. Spin–orbit coupling is left out, and the functional describes the f moments of U badly, so what follows may be far from the truth.", "The chief couplings in meV, each with the first atom's number of such neighbours: U–U +5.14 (2 at 4.23 Å), +0.04 (4 at 7.33 Å), −0.09 (4 at 9.37 Å).", "All of one atom's couplings add up to: U +10.0 meV. The model fades them out between 7 and 14 Å, and each sum is of the faded ones, though the chief couplings are given whole.", "Cooled in UppASD, the model ends in another collinear order, 0.57 meV per spin below this order. That gain is 10.2% of the cooled state's energy. In that state the U–U pairs at 9.37 Å that are parallel in this order have a mean cosine of −1.00, and the U–U pairs at 10.56 Å that are parallel in this order have a mean cosine of −1.00.", "In a classical Monte Carlo (UppASD) the cooled state orders at 14 K, against 43 K in mean field. That state isn't the collinear order that was calculated. The Curie–Weiss temperature is +39 K.", "In our tests this response put near neighbours' couplings up to about 4 meV too far in favour of the order that it started from. With couplings as weak as these, that can decide whether the order is stable, and raise its temperature and its magnons' energies and speeds.", "The remaining notes are on the crystal's structure and ground state.", "The magnetic order is undecided, since the states that were compared may fill their orbitals differently."]}, "run_times": {"this_property": ["r²SCAN single point (10 atoms, 81 k-points, spin-polarised, light settings): 70 s on 4 vCPUs (AMD EPYC).", "r²SCAN single point with exchange couplings (10 atoms, 400 k-points, spin-polarised): 12 min on 32 vCPUs (AMD EPYC).", "UppASD, classical Heisenberg Monte Carlo temperature scan with the model's ground state (1 spin and 23 couplings per cell, supercells of some thousands of spins): 37 s on 16 vCPUs (AMD EPYC).", "Together these used 6.5 vCPU-hours."]}}